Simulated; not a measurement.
{"formula": "NpTi2O6", "space_group": "C2/m", "property": "refractive index and optical absorption", "method": {"name": "r²SCAN by independent particles, moved to HSE06's gap, without excitons, local fields, phonons or spin–orbit coupling", "program": "dft", "known_error": "We have no test on magnets, and in our tests on 54 other crystals with direct gaps over 1.2 eV, it missed the refractive index measured below the gap by 3% on average."}, "notes": ["Spin–orbit coupling, which is left out, splits a partly filled f shell, and may change the gap and this spectrum markedly.", "The onsets share the error of HSE06's gap. We have no test on such magnets, and in our tests on four magnetic dioxides of actinides HSE06 missed the measured gap by 0.3 eV on average.", "The remaining notes are on the crystal's structure and ground state.", "A partly filled 5f shell has several states in r²SCAN, and a calculation can end in one that is up to 0.1 eV per atom above the lowest, with another gap and another ranking of the magnetic orders.", "The ground state's moments on neptunium are the spins alone, without the orbital moments that spin–orbit coupling brings. The real moments on neptunium, and their order, may be quite different, or they may vanish.", "r²SCAN puts the filled 5f levels of neptunium too high and the empty ones too low, so the real gap may be much wider than r²SCAN's, as it was by 1.5 to 2 eV in our tests of three dioxides.", "r²SCAN can choose the wrong magnetic order, or give one to a crystal that really has none."], "caution": "Some of these results are doubtful; see the notes after them.", "values": {"refractive_index_at_long_wavelengths": 2.16, "electronic_permittivity": 4.68, "refractive_index_at_589_nm": 2.22, "refractive_index_at_589_nm_by_polarisation": {"at 10° from c": 2.21, "at 38° from b": 2.23, "at 52° from a": 2.23}, "birefringence_at_long_wavelengths": 0.025, "birefringence_at_589_nm": 0.027, "abbe_number": 27, "onset_of_direct_absorption_at_1_per_μm_eV": 3.49, "onset_above_band_gap_eV": 0.06, "onset_of_direct_absorption_at_10_per_μm_eV": 4.29, "direct_absorption_at_589_nm_per_μm": 0, "efficiency_of_an_ideal_solar_cell_0.5_μm_thick_by_direct_absorption_percent": 1.3}, "structure": {"cell": {"a": 9.836, "b": 3.754, "c": 6.896, "beta": 118.96}, "sites": [["Np", "2a", 0, 0, 0], ["Ti", "4i", 0.1774, 0, 0.6118], ["O", "4i", 0.0227, 0, 0.6925], ["O", "4i", 0.2783, 0, 0.4024], ["O", "4i", 0.3485, 0, 0.8978]], "relaxed_in": "r²SCAN", "starting_structure": "a calculated one, made by putting other elements into a structure from the Materials Project or the Crystallography Open Database and relaxing it with the learned potential PET-OMat"}, "ground_state": {"method": "r²SCAN", "program": "dft", "energy_above_hull_meV_per_atom": 0, "magnetic_order": "antiferromagnetic"}, "notes_on_the_results": {"notes": ["Every transition is moved up by 2.04 eV, which makes the least direct gap 3.45 eV, as in HSE06. That is also its band gap, to within 0.02 eV.", "The transition across r²SCAN's least direct gap is forbidden or nearly so: its Kane energy 2|p|²/m is under 0.01 eV. The first transition at that point whose mean Kane energy is 1 eV or more lies 3.01 eV higher.", "Some polarisation reaches 1 per μm at 3.46 eV, and at 3.67 eV all of them do, a spread of 0.21 eV. The first polarisation lies at 16° from c and the last along c, 15° apart.", "Up to 10 eV, the mean ε₂, smoothed by 0.1 eV, has peaks of 1.0 at 4.4 eV and 7.5 at 6.7 eV.", "The shift exceeds the gap that it corrects, so the strength of the absorption near the edge is uncertain. Where that absorption is strong, the index is uncertain too, even at long wavelengths. In a magnet one shift for all transitions is crude, and those within an ion's own shell, which colour many such crystals, are missing. With Np, spin–orbit coupling could lower the edge by anything from almost nothing to about 1.2 eV, and no value from this spectrum is corrected for that. If p, d or f levels of Np form a band edge, spin–orbit coupling mixes them, which can brighten a weak or forbidden transition, though not one that parity forbids, and can shrink the spread between polarisations. r²SCAN misplaces the f levels of Np, so the transitions from or to them are unreliable.", "The remaining notes are on the crystal's structure and ground state.", "Learned potentials relaxed some other structures of this formula and put them higher, and DFT didn't calculate them, so one may still be lower."]}, "run_times": {"this_property": ["HSE06 single point with band energies, 2 runs (36 atoms, 18 k-points, bands at 7 k-points, spin-polarised): 31 min each on 16 vCPUs (AMD EPYC).", "PBEsol+U single point, 2 runs (36 atoms, 9 k-points, spin-polarised): 24 s to 1.8 min each on 4 vCPUs.", "PBEsol+U single point (36 atoms, 9 k-points, spin-polarised): 22 s on one H100 GPU.", "PBEsol+U search for the lowest filling of the orbitals (36 atoms, 9 k-points, spin-polarised, light settings): 6.5 min on 4 vCPUs (Intel Xeon 6975P-C).", "r²SCAN single point with independent-particle optics, with its SCF unconverged (36 atoms, 112 k-points, 188 empty bands, spin-polarised): 11 min on 16 vCPUs (AMD EPYC).", "r²SCAN single point with independent-particle optics, 2 runs (36 atoms, 112 k-points, spin-polarised): 24 min (1 k-point for the optics, 133 empty bands) and 45 min (188 empty bands, k·p interpolation between the k-points) on 32 vCPUs (Intel Xeon).", "Together these used 57 vCPU-hours and 22 s of an H100."]}}